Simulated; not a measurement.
{"formula": "BaYGa2", "space_group": "P4/mmm", "property": "relaxed structure and formation energy", "method": {"name": "r²SCAN", "program": "dft", "known_error": "On alloys and other crystals with few anions or none in our tests, it missed measured formation enthalpies by 0.05 eV per atom and volumes by 1.5% on average. Its competing phases and elements may have used any of our builds. Put on one zero, their energies agreed within 0.13 meV per atom in nine of ten, but about one magnetic run in fifty ended in another state."}, "notes": ["A learned potential took the relaxation's first steps, and DFT finished it. No distortion of lower symmetry was looked for, except any that an order of spins or orbitals brings, so the crystal may be unstable against one.", "The hull is built from a list of measured and predicted phases of these elements, in the same method. Most of those were relaxed by a learned potential and then loosely by DFT, which in a few left the potential's cell as it was.", "In our tests the cohesive energies of 22 transition metals missed by 0.4 eV per atom on average, and a compound carries its elements' errors in proportion.", "The states at the Fermi level are averaged over about 0.1 eV.", "Our list of phases has no other structure of this formula, so none was compared."], "values": {"formation_energy_eV_per_atom": -0.532, "energy_above_hull_meV_per_atom": 94, "cohesive_energy_eV_per_atom": 3.49, "band_gap_eV": 0.0, "states_at_fermi_level_per_eV_per_atom": 0.6, "unenhanced_sommerfeld_coefficient_mJ_per_K2_per_mol_of_atoms": 1.41, "density_g_per_cm3": 5.47, "volume_Å3_per_atom": 27.76, "magnetic_order": "none", "dimensions_of_bonding": 3, "is_polar": false, "nearest_neighbours_Å": {"Ga–Ga": 2.9, "Y–Ga": 3.07, "Ba–Ga": 3.58}, "neighbours": {"Ba": "8 Ga at 3.58 Å, 2 Y at 3.78 Å and 4 Ba at 3.83 Å", "Y": "8 Ga at 3.07 Å and 2 Ba at 3.78 Å", "Ga": "1 Ga at 2.90 Å, 4 Y at 3.07 Å and 4 Ba at 3.58 Å"}, "shortest_distances_of_other_pairs_Å": {"Y–Y": 3.83}, "lowest_mixture_of_other_formulas": [{"formula": "Ba8Ga7", "space_group": "P2_13", "share_of_atoms": 0.469, "formation_energy_eV_per_atom": -0.468, "structure_is_from": "the Materials Project"}, {"formula": "YGa", "space_group": "Cmcm", "share_of_atoms": 0.438, "formation_energy_eV_per_atom": -0.764, "structure_is_from": "the Materials Project"}, {"formula": "YGa2", "space_group": "P6/mmm", "share_of_atoms": 0.094, "formation_energy_eV_per_atom": -0.773, "structure_is_from": "the Materials Project"}], "energy_above_that_mixture_meV_per_atom": 94}, "structure": {"cell": {"a": 3.831, "c": 7.569}, "sites": [["Ba", "1a", 0, 0, 0], ["Y", "1b", 0, 0, 0.5], ["Ga", "2h", 0.5, 0.5, 0.3087]], "relaxed_in": "r²SCAN", "before_relaxation": {"source": "a calculated one from the Alexandria database", "space_group": "P4/mmm", "cell": {"a": 3.813, "c": 7.715}, "sites": [["Ba", "1a", 0, 0, 0], ["Y", "1b", 0, 0, 0.5], ["Ga", "2h", 0.5, 0.5, 0.3033]]}}, "notes_on_the_results": {"notes": ["The formation energy is relative to bcc Ba, hcp Y (ferromagnetic in r²SCAN, unlike the real metal; the moments lower that metal by about 40 meV per Y atom) and α-Ga.", "No lower state came from starting with parallel or opposed spins."]}, "run_times": {"relaxation_and_ground_state": ["The learned potential PET-MAD, first guess at the structure, which DFT may not use (4 atoms): 9 s on 4 vCPUs (AMD EPYC).", "r²SCAN single point, 11 runs: from 4 s (4 atoms, 294 k-points, light settings) to 17 s (8 atoms, 196 k-points, spin-polarised, light settings) on 4 vCPUs (AMD EPYC), summing to 92 s.", "r²SCAN relaxation (4 atoms, 384 k-points, 5 steps): 10 s on 4 vCPUs (AMD EPYC).", "r²SCAN relaxation (4 atoms, 1,960 k-points, 5 steps): 14 s on 16 vCPUs (AMD EPYC).", "r²SCAN single point with band energies (4 atoms, 384 k-points, bands at 175 k-points): 9 s on 4 vCPUs (AMD EPYC).", "Together these used 12 vCPU-minutes."]}}